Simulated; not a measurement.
{"step": "Mo(NH)Cl4* → Mo(NH)Cl3* + Cl*", "face": "β-Mo₂N(001)", "about": "Part of a network of reactions for the thermal atomic layer deposition of Mo2N on itself. The slab was cut from the crystal at rev-vdW-DF2's lattice (a = 4.244, c = 7.987 Å), and is 10.3 Å thick, with its lowest 67% of atoms held and Mo and N outermost. In rev-vdW-DF2 it had the lowest surface energy of 12 endings with the film's own formula, of 8 low-index faces that aren't polar, each in its smallest cell. In rev-vdW-DF2's tests of this slab with Cl, CO and an adatom, a finer k-mesh than the energies' moved an energy of adsorption by up to 0.03 eV (1.3%), a wider cell (where the site was the same) by 0.01 eV (0.4%), and more held layers by 0.01 eV (0.6%), where the percentages are of those energies' mean size. In rev-vdW-DF2 3.5% of the bulk crystal's phonon modes are imaginary, down to 125i cm⁻¹, so it may distort, though this slab didn't. By that functional's static energies this ending would take up more N wherever the film is stable, so a lone fragment here binds to a face that would probably be partly covered. Vibrations are taken on a rigid slab, so by the reduced mass the stretch of a bond to one of its N, other than H's, can be a quarter or more too low. The film is taken to be this form of the crystal, though it may grow in another, or be amorphous.", "method": "Plane-wave PAW DFT in our DFT code. rev-vdW-DF2 made the structures and vibrations, from starts that learned potentials proposed, and r²SCAN+rVV10, optB88-vdW and RPBE are single points on those structures. optB88-vdW is close kin to rev-vdW-DF2, so their agreement shows little, and RPBE has no dispersion, so it binds large fragments too weakly. A star marks what is adsorbed. Each fragment is alone in its cell on a clean face, where a film that grows is crowded and rough. Energies are electronic, with no zero-point energy unless they say so. The slab is Mo72N36, with its lowest 72 atoms held, in a cell of 1.08 nm² by 27.5 Å, with a dipole correction. Its k-mesh is 2×2 shifted for structures and 3×3 shifted for energies, which are extrapolated from a Gaussian smearing of 0.2 eV. Each energy had a search for lower electronic states. rev-vdW-DF2's also tested for a magnet, and the other methods have spin only where it found one. Wavenumbers are with the slab held still, so by the reduced mass the stretch of a bond to one of its atoms is too low, by up to about half where that atom is much the lighter. Reactants and products are each at their lowest found, and apart, from runs that aren't among those timed here. Atoms count as bonded within 1.22 times the sum of their covalent radii plus 0.1 Å, and hollows of different stacking aren't told apart.", "search": "The learned potential PET-MAD began 18 scans and 40 guesses with the bonds half made, and refined the lowest, which it also tried at 24 other places. Another learned potential climbed from 32 copies of the lowest tops. DFT tried 3 of the lowest paths, and a lower one may exist. Moves between sites and conformers are taken to be faster than the step. One calculator jumped between all these structures, which is the likely cause of any warning on its trajectory's energy.", "known_errors": ["Against 15 barriers of small molecules on Ru, Rh, Ir and NiAl, derived from measurements (three are those of functionals that match molecular beams, one of them RPBE), the mean absolute error was 0.41 eV (46% of the mean size) in rev-vdW-DF2, 0.50 (55%) in r²SCAN+rVV10, 0.35 (39%) in optB88-vdW and 0.16 (18%) in RPBE. On average rev-vdW-DF2 put the 7 from the gas 0.56 eV (77%) too low, the 5 splittings on the surface 0.29 eV (31%) too low and the 3 recombinations 0.28 eV (22%) too high. In rev-vdW-DF2, 29 differences between them of over 0.2 eV (0.87 on average) were 58% off, and 86% had the right sign. So rev-vdW-DF2 missed our pass mark (0.2 eV and 25%, with differences under 50% off and 85% right in sign). RPBE met it. Trends between faces are barely tested. No measured case had a halogen, a precursor or a large ligand, or was on Mo or a silicide.", "In all 26 whole reactions that were checked against tabulated enthalpies (of metal halides, carbonyls and RuO₄), all four methods put the way from the gaseous precursor to the film too far uphill, by a mean 1.6 to 1.9 eV a molecule (47% to 57% of the mean size). Their spread doesn't show this error, and how it's shared among the steps is unknown.", "A random 162 steps were searched again on PET-MAD alone, about three times as hard and from another seed. In rev-vdW-DF2 its top was over 0.1 eV lower (about 14% of a typical barrier) in 24, and that much higher in 11. Only 10 of the lower ones were converged saddles that lead to the products, and those were at most 0.5 eV lower.", "As a test of the program alone, VASP made r²SCAN+rVV10 single points on the same structures for 1099 steps of smaller fragments without spin. Its barriers differed from our DFT code's by a mean 0.004 eV (0.6% of their mean size), and by at most 0.03."], "outcome": "The top is a saddle that was converged on DFT's forces, with a negative curvature along its mode. DFT relaxations from its two sides gave the structures before and after it. Those could stop at 0.05 eV/Å, so either may be a shelf and no true minimum.", "top_above_the_reactants_eV": {"rev-vdW-DF2": 0.22, "r²SCAN+rVV10": 0.22, "optB88-vdW": 0.2, "RPBE": 0.2, "range": "0.02 eV, 10% of their mean size (0.02 eV without RPBE)"}, "reaction_energy_eV": {"rev-vdW-DF2": -0.72, "r²SCAN+rVV10": -0.76, "optB88-vdW": -0.73, "RPBE": -0.53, "range": "0.23 eV, 34% of their mean size (0.04 eV without RPBE)", "signs": "agree"}, "rates": {"about": "By transition-state theory, at kT/h over the highest in free energy of the top and the two sides, with no tunnelling, diffusion or count of equivalent paths. Where two fragments meet, a constant is per site, and is to be multiplied by both coverages. The adsorbate's atoms vibrate harmonically on a rigid slab, with imaginary modes and those under 50 cm⁻¹ raised to that, which understates the entropy of what is loosely bound.", "°C": [200, 300, 400], "forward": {"rev-vdW-DF2_zero_point_change_to_the_top_eV": -0.02, "rev-vdW-DF2_prefactor_over_the_top_at_300_°C_per_s": "8.4e+12", "log10_rate_constant_per_s": {"rev-vdW-DF2": [10.7, 11.2, 11.4], "r²SCAN+rVV10": [10.8, 11.2, 11.5], "optB88-vdW": [11.0, 11.3, 11.6], "RPBE": [11.0, 11.3, 11.6], "range": [0.3, 0.1, 0.2], "range_without_RPBE": [0.3, 0.1, 0.2]}}, "backward": {"rev-vdW-DF2_zero_point_change_to_the_top_eV": 0.01, "rev-vdW-DF2_prefactor_over_the_top_at_300_°C_per_s": "3.7e+12", "log10_rate_constant_per_s": {"rev-vdW-DF2": [2.4, 4.2, 5.4], "r²SCAN+rVV10": [2.1, 3.9, 5.2], "optB88-vdW": [2.6, 4.4, 5.6], "RPBE": [4.7, 6.1, 7.0], "range": [2.6, 2.2, 1.8], "range_without_RPBE": [0.5, 0.5, 0.4]}}}, "in_rev-vdW-DF2": {"apart": {"Mo(NH)Cl4*": "Mo to 4 Mo; Cl to 1 Mo (×3); N to 1 Mo", "Mo(NH)Cl3*": "Mo to 4 Mo; Cl to 1 Mo (×3); N to 1 Mo", "Cl*": "Cl to 2 Mo"}, "along_the_path": {"before": {"eV_against_the_top_on_the_structures_mesh": -0.23, "parting_Mo1–Cl4_Å": 2.56, "bonded": "Mo to 4 Mo; Cl to 1 Mo (×3); N to 1 Mo"}, "top": {"eV_against_the_top_on_the_structures_mesh": 0.0, "parting_Mo1–Cl4_Å": 3.15, "bonded": "Mo to 4 Mo; Cl to 1 Mo (×2); Cl to 2 Mo; N to 1 Mo"}, "after": {"eV_against_the_top_on_the_structures_mesh": -0.16, "parting_Mo1–Cl4_Å": 3.91, "bonded": "Mo to 4 Mo; Cl to 1 Mo (×2); Cl to 2 Mo; N to 1 Mo"}}, "at_the_top": {"bonds_to_the_slab_Å": {"Mo1–Mo(s)": [2.92, 2.94, 2.96, 3.05], "Cl2–Mo(s)": [2.43], "Cl4–Mo(s)": [2.45, 2.99], "Cl5–Mo(s)": [2.44], "N6–Mo(s)": [2.02]}, "own_bonds_Å": {"Mo1–Cl2": 2.45, "Mo1–Cl3": 2.36, "Mo1–Cl5": 2.44, "Mo1–N6": 1.84, "N6–H7": 1.03}, "bader_charge_e": -1.49, "bader_charges_e": {"Mo1": 1.36, "Cl2": -0.53, "Cl3": -0.53, "Cl4": -0.59, "Cl5": -0.53, "N6": -1.07, "H7": 0.4}, "work_function_eV": {"clean": 4.15, "with_it": 5.18}, "d_band_centre_of_the_bonded_atoms_when_clean_eV": -0.31, "largest_move_of_a_slab_atom_Å": 0.22, "wavenumbers_cm-1": "83i 58 65 96 102 115 138 149 157 229 246 254 260 283 299 344 498 499 715 824 3348", "structure_Å": "Mo1 0.00 0.00 1.89; Cl2 1.59 -1.84 2.16; Cl3 -0.15 -0.18 4.24; Cl4 -2.00 -2.43 1.92; Cl5 -1.85 1.56 2.21; N6 1.27 1.33 1.80; H7 1.70 1.81 2.60; Mo(s) 1.41 1.48 -0.22; Mo(s) -1.53 -1.49 -0.29; Mo(s) 1.43 -1.42 -0.22; Mo(s) -1.53 1.42 -0.20; Mo(s) -1.61 -4.44 -0.26"}}, "doubts": ["Some of these results are doubtful; see the notes after them."], "notes_on_the_results": {"doubts": ["Mo(NH)Cl3* had the program's warning on its electronic state: density in vacuum."]}, "run_times": ["a search for a fragment's poses with the learned potential PET-MAD (115 atoms): 762 s on 16 vCPUs (AMD EPYC).", "a search for a step's saddles with the learned potential PET-MAD (115 atoms): 923 s on 16 vCPUs (Intel Xeon).", "rev-vdW-DF2 search for a saddle and its ends in our DFT code, with the learned potential PET-MAD choosing the steps, 2 runs (115 atoms): 388 to 1,582 s each on 16 vCPUs (AMD EPYC).", "rev-vdW-DF2 relaxation of a slab in our DFT code (108 atoms): 56 s on 16 vCPUs (AMD EPYC).", "rev-vdW-DF2 single point on a slab in our DFT code, with a search for lower electronic states, 3 runs (108 to 115 atoms): 31 to 1,487 s each on 16 vCPUs (AMD EPYC, Intel Xeon).", "r²SCAN+rVV10 single point on a slab in our DFT code, with a search for lower electronic states, 2 runs (108 to 115 atoms): 227 to 313 s each on 16 vCPUs (AMD EPYC, Intel Xeon).", "optB88-vdW single point on a slab in our DFT code, with a search for lower electronic states, 2 runs (108 to 115 atoms): 64 to 95 s each on 16 vCPUs (AMD EPYC, Intel Xeon).", "RPBE single point on a slab in our DFT code, with a search for lower electronic states, 2 runs (108 to 115 atoms): 84 to 122 s each on 16 vCPUs (Intel Xeon).", "searches for saddles and their ends with a learned potential, and not DFT (115 atoms): 41 s on one shared H100.", "rev-vdW-DF2 force constants of an adsorbate by finite differences in our DFT code, 2 runs (115 atoms): 641 to 772 s each on 16 vCPUs (Intel Xeon)."]}